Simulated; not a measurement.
{"title": "Diffusion of Ru through Mo, by vacancies", "series": ["Guests in Mo, on the host's site", "Ru in elemental metals, on the host's site"], "method": "Plane-wave PAW DFT in our DFT code, in a neutral periodic cell of the ideal crystal, of fixed size, at 0 K, with no zero-point energy or spin–orbit coupling. The learned potential PET-OMat-S 1.0 proposed starting structures, and gives none of the values. r²SCAN relaxed them with quicker settings: a 2×2×2 k-mesh, a smearing of 0.2 eV, coarser grids, larger cores for a host's late metals, and plane waves that fade out around 390 eV. r²SCAN's energies are single points at those structures, on a 5×5×5 mesh (interpolated from a coarser one) with that cutoff at 450 eV and a search for lower electronic and magnetic states, and are extrapolated from a smearing of 0.1 eV to none. PBEsol, RPBE and optB86b-vdW gave single points on the coarse mesh, with spin only where r²SCAN has moments and with those structures stretched to each one's own lattice, and take r²SCAN's correction for the mesh.", "search": "The potential found 3 forms and tried 16 paths between them. r²SCAN then made 4 relaxations, screened the saddles that could matter by single points, and made 3 climbing-image elastic bands, from bent starts. No saddle's vibrations were calculated. The search allows one vacancy, within 5.0 Å of the guest, and at most one host atom on a wrong site, so it leaves out clusters of vacancies. This is diffusion through the perfect lattice, while in a real film grain boundaries are often much faster.", "definitions": "The migration barrier is the highest saddle of the lowest path found on which the guest can travel without end, over the defect's lowest form. The pair has to travel as a whole, so the vacancy must also get round the guest, or leave it and come back. A binding energy is positive where the two attract. The activation energies are the highest saddle over the lone guest on its site, with and without the cost of making the vacancy, and hold at low temperature while few guests are paired. But where a vacancy costs less than the binding energy, most guests on these sites are paired in equilibrium, so the one with equilibrium vacancies counts from the pair, and equals the migration barrier. Clusters aren't allowed for. A guest that prefers another sort of site has to pay that difference too. A removed host atom joins the host. A relaxation volume is by how much the defect would swell a free crystal, and directions are on the conventional cell's three axes.", "known_errors": "Against measurements, the main method's activation energies were 7% off on average (0.23 eV, and at worst 32% too low, for Pt in Pt) for self-diffusion in 9 metals, and 6% off on average (0.22 eV, and at worst 17% too high, for Al in Zr) for 14 solutes in Ni, W, Ti and Zr. Differences between guests in one host were off by 0.28 eV, which is 74% of their mean size, and 10 of the 11 over 0.3 eV had the right sign. That misses our mark for the differences. The barrier wasn't checked apart from the other terms. In tests, a final mesh 1.6 times as dense moved 9 barriers by 0.01 eV on average (0.4% of their size, and 0.03 eV at most), and 21 vacancies' formation energies by 0.03 eV on average (1.4% of their size, and 0.13 eV at most). Cells of twice the size moved 14 barriers by 0.09 eV on average (3.0% of their size, and 0.39 eV at most), and 12 vacancies' formation energies by 0.07 eV on average (2.3% of their size, and 0.29 eV at most). VASP in our DFT code's place moved 7 barriers by 0.01 eV on average (0.3% of their size, and 0.02 eV at most), and 4 vacancies' formation energies by 0.01 eV on average (0.3% of their size, and 0.02 eV at most). The search can miss a lower path or form. Of 53 routes that a test searched again, twice as hard and with other potentials, 4 ended with a saddle or a resting form over 0.1 eV lower, and 2 with one that much higher, by up to 23% of the barrier. Binding energies are less sure in proportion. The denser mesh moved 7 of them by 0.03 eV on average (9% of their size, and 0.06 eV at most), and the larger cells moved 10 by 0.04 eV (10%, and 0.14 eV at most).", "host": {"name": "Mo", "structure": "body-centred cubic", "space_group": "Im-3m (229)", "r²SCAN lattice constants, Å": [3.151, 3.151, 3.151], "r²SCAN bulk modulus, GPa": 273, "supercell": "108 sites, at least 13.37 Å from their images"}, "values": {"migration barrier, eV": {"r²SCAN": 1.28, "PBEsol": 1.14, "RPBE": 1.12, "optB86b-vdW": 1.09}, "vacancy's formation energy, eV": {"r²SCAN": 3.11, "PBEsol": 2.98, "RPBE": 2.79, "optB86b-vdW": 2.9}, "activation energy with equilibrium vacancies, eV": {"r²SCAN": 3.95, "PBEsol": 3.73, "RPBE": 3.51, "optB86b-vdW": 3.61}, "binding energy of the lowest pair, eV": {"r²SCAN": 0.45, "PBEsol": 0.39, "RPBE": 0.4, "optB86b-vdW": 0.38}, "activation energy at a fixed concentration of vacancies, eV": {"r²SCAN": 0.84, "PBEsol": 0.74, "RPBE": 0.72, "optB86b-vdW": 0.72}, "r²SCAN binding energy of a pair 4.46 Å apart, partly with the quicker settings, eV": 0.09, "the path's highest hop that moves the guest": {"in which": "the guest moves 2.77 Å", "its top over the lowest pair, eV": {"r²SCAN": 1.16, "PBEsol": 1.0, "RPBE": 0.96, "optB86b-vdW": 0.94}}, "directions": "That barrier is for travel in all three dimensions.", "agreement": "r²SCAN, PBEsol, RPBE and optB86b-vdW put the migration barrier from 1.09 to 1.28 eV, a spread of 15% of r²SCAN's value."}, "rates": {"about": "Each is log₁₀ of a rate in s⁻¹, as ν exp(−E/kT) with that functional's energy. ν is 3 THz, the frequency in a sine-shaped well of the limiting hop's r²SCAN height, length and mass. That leaves out the entropy and the number of equivalent hops, which can add two or more decades, and an error of 0.1 eV is 0.75 decades at 400 °C.", "one pair's passages over the highest saddle": {"100 °C": {"r²SCAN": -4.9, "PBEsol": -2.9, "RPBE": -2.7, "optB86b-vdW": -2.3}, "400 °C": {"r²SCAN": 2.9, "PBEsol": 4.0, "RPBE": 4.1, "optB86b-vdW": 4.3}, "800 °C": {"r²SCAN": 6.4, "PBEsol": 7.1, "RPBE": 7.2, "optB86b-vdW": 7.3}}, "one guest atom's, with equilibrium vacancies": {"100 °C": {"r²SCAN": -40.9, "PBEsol": -37.8, "RPBE": -34.9, "optB86b-vdW": -36.3}, "400 °C": {"r²SCAN": -17.1, "PBEsol": -15.4, "RPBE": -13.8, "optB86b-vdW": -14.6}, "800 °C": {"r²SCAN": -6.1, "PBEsol": -5.0, "RPBE": -4.0, "optB86b-vdW": -4.5}}}, "the lowest form, in r²SCAN": {"form": "The guest is on a site of Mo, 0.02 Å from its centre. Empty site: Mo (2.7 Å from the guest).", "guest's nearest atoms' distances, Å": {"Mo": [2.69, 2.72, 2.72, 2.72, 2.73, 2.73, 2.73, 3.11, 3.12, 3.12, 3.12, 3.12, 3.12]}, "guest's Bader charge, e": -0.82, "guest's Bader volume, Å³": 18.5, "guest's moment, μB": 0.0, "relaxation volume, Å³": -8.1, "atoms around the guest (x y z from it, Å)": "Mo -1.55 1.56 -1.55; Mo -1.52 -1.59 1.59; Mo 1.59 -1.59 -1.53; Mo -1.56 -1.60 -1.56; Mo -1.56 1.57 1.60; Mo 1.60 1.54 1.59; Mo 1.60 1.57 -1.56; Mo 0.03 -3.11 0.02; Mo -3.12 0.00 0.01; Mo 0.01 0.00 -3.12; Mo 0.03 -0.02 3.12; Mo 3.12 -0.02 0.03; Mo 0.01 3.12 0.01"}, "the highest saddle, in r²SCAN": {"on a hop in which": "an atom of Mo moves 2.66 Å", "that atom's nearest atoms' distances, Å": {"Mo": [2.61, 2.62, 2.69, 2.69, 2.72, 3.2, 3.3, 3.3], "Ru": [2.65]}, "guest's nearest atoms' distances, Å": {"Mo": [2.65, 2.69, 2.7, 2.7, 2.7, 2.75, 2.81, 2.81, 3.08, 3.08, 3.08, 3.13, 3.13]}, "guest's Bader charge, e": -0.89, "guest's Bader volume, Å³": 17.7, "guest's moment, μB": 0.0, "relaxation volume, Å³": -8.1, "atoms around the guest (x y z from it, Å)": "Mo 2.48 -0.64 0.65; Mo -1.49 -1.58 1.58; Mo -1.51 1.58 -1.58; Mo -1.51 -1.58 -1.58; Mo -1.51 1.58 1.59; Mo 1.67 1.55 -1.54; Mo 1.63 -1.59 -1.64; Mo 1.63 1.64 1.60; Mo 0.11 -3.07 0.02; Mo -3.08 0.00 0.00; Mo 0.10 -0.02 3.08; Mo 0.06 0.01 -3.13; Mo 0.06 3.13 -0.01"}, "path": {"about": "Energies here are r²SCAN's with the quicker settings, over form A, which is the lowest with the final ones. These hops can be repeated without end, and each round advances the guest by 0.91 Å along [1 -1 -1] on average.", "forms": {"A": {"energy, eV": 0.0, "form": "The guest is on a site of Mo, 0.02 Å from its centre. Empty site: Mo (2.7 Å from the guest)."}, "B": {"energy, eV": 0.19, "form": "The guest is on a site of Mo, 0.03 Å from its centre. Empty site: Mo (3.1 Å from the guest)."}}, "hops": [{"from": "A", "to": "B", "in which": "an atom of Mo moves 2.66 Å", "top, eV": 1.27}, {"from": "B", "to": "A", "in which": "an atom of Mo moves 2.66 Å", "top, eV": 1.27}, {"from": "A", "to": "A", "in which": "the guest moves 2.77 Å", "top, eV": 1.2}]}, "run_times": ["r²SCAN relaxation of the perfect supercell, in our DFT code (108 atoms): 127 s on 16 vCPUs (AMD EPYC).", "r²SCAN single points at the full cutoff, on the fine mesh with a search for lower electronic states, and on the coarse mesh, in our DFT code, 4 runs (107 to 108 atoms): 882 to 1,036 s each on 16 vCPUs (AMD EPYC).", "single points in PBEsol, RPBE, optB86b-vdW, in our DFT code, 4 runs (107 to 108 atoms): 163 to 590 s each on 8 vCPUs (AMD EPYC).", "relaxations of a reference crystal or molecule in each functional, in our DFT code, 4 runs (1 to 2 atoms): 5 to 13 s each on 8 vCPUs (AMD EPYC).", "a search for forms and paths with the learned potential PET-OMat-S 1.0, which only proposes structures (107 atoms): 165 s on 8 vCPUs (AMD EPYC).", "a stretch of the search for the lowest path, which is many r²SCAN relaxations and elastic bands, in our DFT code (107 atoms): 1,558 s on 16 vCPUs (AMD EPYC).", "r²SCAN single points at the full cutoff, on the fine mesh with a search for lower electronic states, and on the coarse mesh, in our DFT code, 2 runs (107 to 108 atoms): 549 to 558 s each on 32 vCPUs (AMD EPYC).", "a search for single sites' forms with the learned potential PET-OMat-S 1.0, which only proposes structures, 2 runs (107 to 108 atoms): 49 to 127 s each on 4 vCPUs (AMD EPYC).", "r²SCAN relaxations of one site, in our DFT code, 2 runs (107 to 108 atoms): 197 to 216 s each on 8 vCPUs (AMD EPYC)."]}